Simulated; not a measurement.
{"title": "First ligand exchange, on hydroxylated β-Ga₂O₃(010), with 5.8 terminal OH and 5.8 bridging OH per nm²: GaMe₂(OiPr) monomer binds at O–H and loses Me as CH₄", "sort": "first ligand exchange", "process": "Steps of this sort occur in a precursor's half-cycle of atomic layer deposition. These molecules and this surface are one of many combinations that were calculated for comparison, and need not be a working process.", "equation": "O–H* + GaMe₂(OiPr) → O–GaMe(OiPr)* + CH₄", "notation": "A star marks what is bound to the surface. Me is methyl and OiPr is isopropoxo. GaMe₂(OiPr) arrives as a monomer. Such compounds can form dimers or chains, and the energies leave out what it takes to part those.", "surface": "hydroxylated β-Ga₂O₃(010), with 5.8 terminal OH and 5.8 bridging OH per nm²", "molecules": ["GaMe₂(OiPr), isopropoxodimethylgallium", "CH₄, methane"], "series": [{"series": "on several surfaces: GaMe₂(OiPr) monomer binds at X–H and loses Me as CH₄", "what_changes": "the surface", "here": "hydroxylated β-Ga₂O₃(010), with 5.8 terminal OH and 5.8 bridging OH per nm²"}, {"series": "on hydroxylated β-Ga₂O₃(010), with 5.8 terminal OH and 5.8 bridging OH per nm²: MMe₂(OiPr) binds at O–H and loses Me as CH₄", "what_changes": "the central atom M", "here": "Ga (monomer)"}, {"series": "on hydroxylated β-Ga₂O₃(010), with 5.8 terminal OH and 5.8 bridging OH per nm²: a precursor of Ga binds at O–H and loses Me as CH₄", "what_changes": "the rest of the precursor", "here": "GaMe₂(OiPr) monomer"}], "method": {"slab": "The slab was cut from the bulk crystal, with 6 planes, of which the lowest 2 are held. Water was split on it, at places that were sought with the learned potential PET-MAD and ranked in r²SCAN+rVV10. Its back has the same ending, which is held too. The cell has r²SCAN+rVV10's own lattice constants. For this record DFT relaxed all but the 64 held atoms of the slab's 168 (Ga₄₈H₃₂O₈₈), in a periodic cell of 11.59 by 12.21 Å at 104° (1.37 nm²) that is 27.5 Å high.", "dft": "Plane-wave PAW DFT in our DFT code, with a cutoff of 540 eV (around which the plane waves fade out), the Γ point alone, Gaussian smearing of 0.01 eV and a dipole correction. Each gas is one molecule in a box, at the same cutoff. Structures were converged on r²SCAN+rVV10's own forces, to 0.03 eV/Å unless a doubt says otherwise, by our optimiser, in which a learned potential only chooses the next point. Each energy is then a single point with a search for lower electronic states, magnetic ones included. The values in HSE06-D3(BJ), rev-vdW-DF2, RPBE and ωB97M-V are such single points on r²SCAN+rVV10's structures, and not those methods' own minima or saddles. RPBE has no dispersion term, so can put a state that dispersion binds, as it does a large adsorbed molecule, far too high.", "search": "Paths were searched with the potential PET-MAD (PET-MAD-S 1.6, learned from r²SCAN without spin), with D3(BJ) added. From 32 choices of reacting atoms it relaxed 213 poses with the bonds half made, tried to climb from 32 of them to saddles, and drove the bonds from 20 other starts, and found 49 paths, repeats included. The choices were of these sorts: at an OH bonded to one Ga, with that group's own hydrogen; at an OH bonded to one Ga, with the proton of a neighbour, an OH bonded to one Ga; at an OH bonded to one Ga, with the proton of a neighbour, an OH bonded to two Ga; at an OH bonded to two Ga, with that group's own hydrogen, from a start that also touches an OH bonded to one Ga; at an OH bonded to one Ga, with that group's own hydrogen, from a start that also touches an OH bonded to two Ga. A second learned potential made 192 further searches for saddles and relaxed 200 poses of the adsorbed gas. The path that is given began as the second potential's proposal. 10 of the lowest paths were then tried in DFT. The record gives one that runs downhill from the gas if there is one, and otherwise the lowest, preferring those without side reactions. Each saddle has a negative curvature in DFT, and was followed down on both sides. A lower path, or another reaction altogether, may exist. Any barrier between the gas and the path's start wasn't searched for in DFT.", "zero_point_terms": "They are harmonic, from the vibrations of 17 atoms at and around the reacting bonds, with all the others held. Each is for r²SCAN+rVV10's own states, and needn't suit a method whose value is between others. None is given for a value whose free molecule isn't wholly among those atoms.", "warnings": "The optimiser's points go through the program's interface for dynamics, which can warn of a trajectory's energy whenever the search jumps to an unrelated structure. A real change of electronic state at a given structure shows against its single point, and is then listed as a doubt."}, "known_errors": ["This sort of step missed our check against measurements. Against 4 measured apparent activation energies, of silanes with silica's OH and of water with Al–CH₃, with zero-point terms added, r²SCAN+rVV10 was off by 0.27 eV on average (31% of their mean size), and too low in 2. On the same structures the error was 0.26 eV (30%) in HSE06-D3(BJ), 0.28 eV (33%) in rev-vdW-DF2, 0.48 eV (56%) in RPBE. Of 5 differences over 0.3 eV between those cases, r²SCAN+rVV10 had the right sign in 3, and was off by 0.45 eV (55%) on average. One reference was measured in supercritical CO₂, and one is our slope through two measured rates. No barrier of a metal precursor, or on a nitride, was checked. As a rough test of energies, one molecule's ligand exchanges in r²SCAN+rVV10 released this share of a whole cycle's measured heat, which includes the film's condensation: 72% for Al₂O₃.", "In 97 random steps of this kind, searched with one potential, a second search with twice the tries found a path more than 0.1 eV lower, or one with no barrier, in 16, where barriers averaged 0.9 eV. Three slower ones hadn't ended, and neither search can find a mechanism that wasn't among its routes.", "On our structures, mostly of non-metals, VASP's single points repeated 133 of r²SCAN+rVV10's barriers to 0.008 eV on average (1% of their mean size), and 159 reaction energies to 0.012 eV (1%). A finer k-mesh moved such values by under 0.01 eV on average (under 1%), and by 0.17 eV at most.", "Energies are electronic ones, extrapolated to no smearing, with no zero-point, thermal or entropy terms and no spin–orbit coupling. They hold for this slab and coverage, and the slab's size wasn't varied for this case."], "doubts": ["Some of these results are doubtful; see the notes after them."], "reacting_bonds": {"site_and_mechanism": "at an OH bonded to one Ga, with that group's own hydrogen, from a start that also touches an OH bonded to two Ga", "bonds_to_form": ["H162–C170", "Ga169–O156"], "bonds_to_break": ["O156–H162", "Ga169–C170"], "pairs_that_the_search_drew_together": ["Ga169–O138"]}, "outcome": "One saddle was found on the path.", "values": [{"quantity": "barrier", "definition": "The energy of the saddle less that of the adsorbed complex. The path itself starts 0.54 eV above the latter, and no barrier between those two was calculated.", "eV": {"r²SCAN+rVV10": 1.29, "HSE06-D3(BJ)": 1.44, "rev-vdW-DF2": 1.39, "RPBE": 1.76, "ωB97M-V": 1.44}, "agreement": "The slab's 4 methods with dispersion span 0.15 eV, or 12% of r²SCAN+rVV10's value.", "zero_point_term_to_add_eV": {"r²SCAN+rVV10": -0.13}}, {"quantity": "saddle's energy from the gas", "definition": "The energy of the saddle less that of the reactants apart. It's negative where the saddle lies below the gas's level.", "eV": {"r²SCAN+rVV10": -0.74, "HSE06-D3(BJ)": -0.5, "rev-vdW-DF2": -0.23, "RPBE": 1.81, "ωB97M-V": -0.6}, "agreement": "The slab's 4 methods with dispersion agree on the sign, and span 0.51 eV, or 69% of r²SCAN+rVV10's value. RPBE, without dispersion, has the opposite sign to r²SCAN+rVV10."}, {"quantity": "reverse barrier", "definition": "The energy of the saddle less that of the path's end.", "eV": {"r²SCAN+rVV10": 1.89, "HSE06-D3(BJ)": 2.04, "rev-vdW-DF2": 1.97, "RPBE": 2.64, "ωB97M-V": 2.02}, "agreement": "The slab's 4 methods with dispersion span 0.15 eV, or 8% of r²SCAN+rVV10's value.", "zero_point_term_to_add_eV": {"r²SCAN+rVV10": -0.07}}, {"quantity": "largest rise", "definition": "Each method's own largest rise from one state to a later one, between the reactants and the products, among the states that it calculated. In r²SCAN+rVV10 it's from the adsorbed complex to the saddle.", "eV": {"r²SCAN+rVV10": 1.29, "HSE06-D3(BJ)": 1.44, "rev-vdW-DF2": 1.39, "RPBE": 1.81, "ωB97M-V": 1.44}, "agreement": "The slab's 4 methods with dispersion span 0.15 eV, or 12% of r²SCAN+rVV10's value.", "zero_point_term_to_add_eV": {"r²SCAN+rVV10": -0.13}}, {"quantity": "adsorption energy", "definition": "The energy of the adsorbed complex less that of the reactants apart. It's negative where the gas binds, before it reacts. Only places near the reacting sites were searched.", "eV": {"r²SCAN+rVV10": -2.03, "HSE06-D3(BJ)": -1.95, "rev-vdW-DF2": -1.61, "RPBE": 0.05, "ωB97M-V": -2.03}, "agreement": "The slab's 4 methods with dispersion agree on the sign, and span 0.42 eV, or 21% of r²SCAN+rVV10's value. RPBE, without dispersion, has the opposite sign to r²SCAN+rVV10."}, {"quantity": "reaction energy", "definition": "The energy of the products apart less that of the reactants apart. It's negative where the step releases energy. The surface after was relaxed from this path's end, and may not be in its lowest form.", "eV": {"r²SCAN+rVV10": -2.49, "HSE06-D3(BJ)": -2.4, "rev-vdW-DF2": -2.09, "RPBE": -0.91, "ωB97M-V": -2.48}, "agreement": "The slab's 4 methods with dispersion agree on the sign, and span 0.40 eV, or 16% of r²SCAN+rVV10's value. RPBE, without dispersion, has the same sign as r²SCAN+rVV10."}, {"quantity": "reaction energy to the lowest product found", "definition": "The same equation's energy, to the lowest product of a separate search over sites and conformers, which a learned potential proposed and DFT relaxed. No path to that product was calculated. This case's series take this value. Its route or site, before it relaxed: at an OH bonded to two Ga, with that group's own hydrogen, from a start that also touches an OH bonded to one Ga. In it O135 is bonded to Ga109, Ga169 and Ga127; O153 is bonded to H167, Ga125 and Ga169; Ga169 is bonded to O135, O181, C174, O153 and O155.", "eV": {"r²SCAN+rVV10": -2.85, "HSE06-D3(BJ)": -2.68, "rev-vdW-DF2": -2.38, "RPBE": -1.08, "ωB97M-V": -2.84}, "agreement": "The slab's 4 methods with dispersion agree on the sign, and span 0.47 eV, or 16% of r²SCAN+rVV10's value. RPBE, without dispersion, has the same sign as r²SCAN+rVV10."}, {"quantity": "reaction energy before anything leaves", "definition": "The energy of the path's end less that of the reactants apart.", "eV": {"r²SCAN+rVV10": -2.62, "HSE06-D3(BJ)": -2.54, "rev-vdW-DF2": -2.19, "RPBE": -0.83, "ωB97M-V": -2.62}, "agreement": "The slab's 4 methods with dispersion agree on the sign, and span 0.43 eV, or 16% of r²SCAN+rVV10's value. RPBE, without dispersion, has the same sign as r²SCAN+rVV10."}, {"quantity": "desorption energy of what leaves", "definition": "The energy of the products apart less that of the path's end. It includes the surface's relaxation afterwards, and no barrier to it was searched for.", "eV": {"r²SCAN+rVV10": 0.13, "HSE06-D3(BJ)": 0.14, "rev-vdW-DF2": 0.11, "RPBE": -0.08, "ωB97M-V": 0.14}, "agreement": "The slab's 4 methods with dispersion agree on the sign, and span 0.03 eV, or 23% of r²SCAN+rVV10's value. RPBE, without dispersion, has the opposite sign to r²SCAN+rVV10.", "zero_point_term_to_add_eV": {"r²SCAN+rVV10": -0.02}}], "rate_constants": {"about": "log₁₀ of rates in s⁻¹ over one saddle at one site, by harmonic transition-state theory. Each takes its method's energies, and r²SCAN+rVV10's quantum vibrations of the atoms that the zero-point terms cover, with those under 50 cm⁻¹ raised to that. The spread is that of the methods with dispersion. It isn't the whole error, since tunnelling, other paths, anharmonic motion and the other atoms' entropy are left out. None is given where a barrier is too low for the theory, or from a molecule that the method binds by under 3kT. They haven't been checked against measurements, and aren't rates of growth or etching.", "tables": [{"of": "From the adsorbed complex over the saddle. The molecule can desorb instead, so this doesn't rank gases by how readily they react.", "rates": [{"celsius": 100, "log10_per_second": {"r²SCAN+rVV10": -3.3, "HSE06-D3(BJ)": -5.4, "rev-vdW-DF2": -4.7, "RPBE": null, "ωB97M-V": -5.3}, "spread_in_decades": 2.1}, {"celsius": 200, "log10_per_second": {"r²SCAN+rVV10": 0.0, "HSE06-D3(BJ)": -1.6, "rev-vdW-DF2": -1.0, "RPBE": null, "ωB97M-V": -1.6}, "spread_in_decades": 1.6}, {"celsius": 300, "log10_per_second": {"r²SCAN+rVV10": 2.2, "HSE06-D3(BJ)": 0.8, "rev-vdW-DF2": 1.3, "RPBE": null, "ωB97M-V": 0.9}, "spread_in_decades": 1.4}, {"celsius": 400, "log10_per_second": {"r²SCAN+rVV10": 3.7, "HSE06-D3(BJ)": 2.6, "rev-vdW-DF2": 3.0, "RPBE": null, "ωB97M-V": 2.6}, "spread_in_decades": 1.1}]}, {"of": "Backwards from the path's end over the saddle. The molecule can desorb instead, so this doesn't rank gases by how readily they react.", "rates": [{"celsius": 100, "log10_per_second": {"r²SCAN+rVV10": -14.3, "HSE06-D3(BJ)": -16.4, "rev-vdW-DF2": null, "RPBE": null, "ωB97M-V": -16.1}}]}]}, "states": {"about": "All of these are r²SCAN+rVV10's, unless a key names another method. An atom's number is its place in the cell, and a bonded neighbour is any atom within about 1.3 times the sum of the covalent radii, which at a saddle can be a mere contact. Energies count from the surface before the step, with any arriving gas far away. An imaginary wavenumber is from DFT's curvature along a direction that the optimiser's model gave, so its size is a lower limit. Stiff vibrations are the harmonic ones above 1300 cm⁻¹, of the atoms around the reacting bonds alone. A slab's gap and edges are those of the whole thin slab at its k-points, surface states and underside included, so they aren't the material's own. Where a molecule has no bound empty level, its LUMO is a state of its box. The dipole is the whole cell's, and is positive where its positive end is on top.", "in_order": [{"state": "the surface before the step", "is": "a minimum", "lengths_Å": {"O156–H162": 0.96}, "stiff_vibrations_per_cm": [2991, 3830], "bonded_neighbours_Å": {"O138": "H150 1.00, Ga118 1.88, Ga126 1.93", "O156": "H162 0.96, Ga128 1.86", "H162": "O156 0.96"}, "bader_charges_e": {"O138": -1.3, "O156": -1.25, "H162": 0.57}, "gap_eV": {"r²SCAN+rVV10": 3.46, "HSE06-D3(BJ)": 4.69}, "band_edges_from_the_vacuum_eV": {"r²SCAN+rVV10": {"highest_filled": -6.92, "lowest_empty": -3.46}, "HSE06-D3(BJ)": {"highest_filled": -7.78, "lowest_empty": -3.09}}, "dipole_e_Å": -0.04}, {"state": "the arriving gas", "is": "a molecule of GaC₅H₁₃O", "lengths_Å": {"Ga169–C170": 1.95}, "bonded_neighbours_Å": {"Ga169": "O181 1.79, C174 1.94, C170 1.95", "C170": "H173 1.09, H171 1.09, H172 1.09, Ga169 1.95"}, "bader_charges_e": {"Ga169": 1.45, "C170": -0.41}, "homo_lumo_gap_eV": {"r²SCAN+rVV10": 5.46, "HSE06-D3(BJ)": 6.32}}, {"state": "the adsorbed complex", "is": "a minimum off the path, the lowest that was found with the gas whole, which may lie at another site", "energy_eV": -2.03, "lengths_Å": {"Ga169–C170": 1.95, "Ga169–O156": 1.97, "O181–Ga128": 1.98}, "bonded_neighbours_Å": {"Ga128": "O130 1.92, O136 1.96, O108 1.97, O181 1.98, O156 2.03, O111 2.13", "O156": "H162 0.98, Ga169 1.97, Ga128 2.03", "Ga169": "O181 1.94, O156 1.97, C170 1.95, C174 1.96", "C170": "H173 1.09, H172 1.09, H171 1.09, Ga169 1.95", "O181": "C179 1.43, Ga169 1.94, Ga128 1.98"}, "bader_charges_e": {"Ga128": 2.04, "O156": -1.31, "Ga169": 1.54, "C170": -0.42, "O181": -1.24, "sum over the atoms from the gas": 0.01}, "gap_eV": {"r²SCAN+rVV10": 2.69, "HSE06-D3(BJ)": 3.69}, "dipole_e_Å": -0.06, "other_bonds_since_the_reactants": "Ga128–O181 formed"}, {"state": "the path's start", "is": "a minimum", "energy_eV": -1.49, "lengths_Å": {"H162–C170": 2.95, "Ga169–O156": 2.69, "O156–H162": 1.01, "Ga169–C170": 1.96, "Ga169–O138": 1.94}, "other_bonds_since_the_reactants": "Ga126–O181 and H150–O156 formed, and O138–H150 parted"}, {"state": "the saddle", "is": "a saddle", "energy_eV": -0.74, "lengths_Å": {"H162–C170": 1.42, "Ga169–O156": 2.69, "O156–H162": 1.25, "Ga169–C170": 2.12, "Ga169–O138": 1.89}, "angles_deg": {"O156–H162–C170": 171, "Ga169–C170–H162": 65, "H162–O156–Ga169": 44, "C170–Ga169–O156": 66}, "imaginary_wavenumber_per_cm": 1121, "bonded_neighbours_Å": {"O138": "Ga118 1.84, Ga169 1.89, Ga126 1.96", "O156": "H150 0.97, H162 1.25, Ga128 1.95", "H162": "O156 1.25, Ga169 1.99", "Ga169": "O138 1.89, O181 1.91, C174 1.96, C170 2.12, H162 1.99", "C170": "H171 1.09, H172 1.09, H173 1.10, Ga169 2.12"}, "bader_charges_e": {"O138": -1.32, "O156": -1.23, "H162": 0.47, "Ga169": 1.65, "C170": -0.51}, "gap_eV": {"r²SCAN+rVV10": 3.41, "HSE06-D3(BJ)": 4.44}, "dipole_e_Å": 0.35, "other_bonds_since_the_reactants": "Ga126–O181 and H150–O156 formed, and O138–H150 parted"}, {"state": "the path's end", "is": "a minimum", "energy_eV": -2.62, "lengths_Å": {"H162–C170": 1.09, "Ga169–O156": 2.14, "O156–H162": 5.77, "Ga169–C170": 5.65, "Ga169–O138": 1.9}, "bonded_neighbours_Å": {"O138": "Ga118 1.82, Ga169 1.90, Ga126 1.92", "O156": "H150 0.96, Ga128 1.88, Ga169 2.14", "H162": "C170 1.09", "Ga169": "O154 1.89, O138 1.90, O181 2.09, O156 2.14, C174 1.95", "C170": "H173 1.09, H172 1.09, H171 1.09, H162 1.09"}, "bader_charges_e": {"O138": -1.33, "O156": -1.26, "H162": 0.01, "Ga169": 1.77, "C170": 0.0}, "gap_eV": {"r²SCAN+rVV10": 3.3, "HSE06-D3(BJ)": 4.4}, "dipole_e_Å": 0.07, "other_bonds_since_the_reactants": "Ga126–O181, H150–O156 and O154–Ga169 formed, and Ga126–O154 and O138–H150 parted"}, {"state": "the surface after the step", "is": "a minimum", "lengths_Å": {"Ga169–O156": 2.14, "Ga169–O138": 1.9}, "stiff_vibrations_per_cm": [1458, 1460, 3023, 3102, 3125, 3823], "bonded_neighbours_Å": {"O138": "Ga118 1.82, Ga169 1.90, Ga126 1.92", "O156": "H150 0.96, Ga128 1.88, Ga169 2.14", "Ga169": "O154 1.89, O138 1.90, O181 2.08, O156 2.14, C174 1.95"}, "bader_charges_e": {"O138": -1.33, "O156": -1.26, "Ga169": 1.77}, "gap_eV": {"r²SCAN+rVV10": 3.31, "HSE06-D3(BJ)": 4.41}, "band_edges_from_the_vacuum_eV": {"r²SCAN+rVV10": {"highest_filled": -6.61, "lowest_empty": -3.29}, "HSE06-D3(BJ)": {"highest_filled": -7.35, "lowest_empty": -2.94}}, "dipole_e_Å": 0.07, "other_bonds_since_the_reactants": "Ga126–O181, H150–O156 and O154–Ga169 formed, and Ga126–O154 and O138–H150 parted"}, {"state": "the leaving gas", "is": "a molecule of CH₄", "lengths_Å": {"H162–C170": 1.09}, "bonded_neighbours_Å": {"H162": "C170 1.09", "C170": "H173 1.09, H162 1.09, H171 1.09, H172 1.09"}, "bader_charges_e": {"H162": 0.0, "C170": 0.02}, "homo_lumo_gap_eV": {"r²SCAN+rVV10": 9.74, "HSE06-D3(BJ)": 10.18}}]}, "structures": {"about": "Positions in Å of the reacting groups and the atoms that hold them, with the vacuum along +z. The slab is periodic in its plane, so two bonded atoms may be printed a cell apart. The minima and saddles are r²SCAN+rVV10's.", "the path's start": "Ga118 8.61 6.89 14.23; Ga126 8.92 3.99 15.71; Ga128 11.35 7.90 15.41; O138 8.81 5.94 15.77; H150 10.43 8.72 17.71; O154 10.61 3.96 16.72; O156 10.06 8.17 17.01; H162 9.32 8.74 16.61; Ga169 8.45 6.12 17.67; C170 7.13 7.49 18.13; H171 7.08 8.30 17.39; H172 7.45 7.97 19.06; H173 6.12 7.13 18.28; C174 9.98 6.01 18.94; H175 9.95 5.14 19.60; H176 10.97 6.02 18.46; H177 9.93 6.89 19.59; C178 8.58 2.56 18.96; C179 7.42 3.34 18.37; C180 6.66 4.09 19.45; O181 7.82 4.27 17.35; H182 9.14 2.04 18.19; H183 9.25 3.21 19.52; H184 8.20 1.80 19.65; H185 6.75 2.62 17.89; H186 6.23 3.40 20.17; H187 7.33 4.77 19.99; H188 5.86 4.70 19.01", "the saddle": "Ga118 8.62 6.91 14.23; Ga126 8.90 3.95 15.65; Ga128 11.31 7.90 15.49; O138 8.87 5.91 15.76; H150 10.56 8.92 17.60; O154 10.54 3.95 16.76; O156 10.32 8.09 17.16; H162 9.11 7.91 17.44; Ga169 8.75 5.96 17.64; C170 7.78 7.82 17.92; H171 7.41 8.53 17.18; H172 7.94 8.34 18.87; H173 6.91 7.16 18.10; C174 10.04 5.86 19.11; H175 9.99 4.93 19.68; H176 11.06 5.98 18.72; H177 9.86 6.69 19.80; C178 8.37 2.56 18.97; C179 7.29 3.46 18.39; C180 6.61 4.31 19.45; O181 7.78 4.34 17.35; H182 8.85 1.99 18.19; H183 9.11 3.13 19.53; H184 7.91 1.85 19.66; H185 6.55 2.81 17.92; H186 6.12 3.67 20.20; H187 7.34 4.93 19.98; H188 5.86 4.96 19.00", "the path's end": "Ga118 8.64 6.96 14.18; Ga126 8.72 4.01 15.54; Ga128 11.33 7.88 15.51; O138 8.84 5.92 15.66; H150 10.04 8.66 17.42; O154 10.73 5.30 17.87; O156 10.38 7.81 17.13; H162 5.33 9.73 19.15; Ga169 9.08 6.16 17.53; C170 5.04 9.19 20.05; H171 4.07 9.55 20.38; H172 5.77 9.37 20.84; H173 4.99 8.12 19.84; C174 7.82 7.13 18.65; H175 6.83 6.68 18.56; H176 8.11 7.11 19.70; H177 7.75 8.17 18.33; C178 9.37 2.78 18.99; C179 8.08 3.20 18.32; C180 7.06 3.69 19.33; O181 8.29 4.24 17.35; H182 10.14 2.52 18.26; H183 9.77 3.58 19.61; H184 9.19 1.90 19.62; H185 7.67 2.34 17.78; H186 6.79 2.88 20.02; H187 7.47 4.51 19.92; H188 6.16 4.04 18.83"}, "notes_on_the_results": {"doubts": ["The path's start lies 0.54 eV above the adsorbed complex. No path up to it was converged, so a higher saddle may lie there. Or a much easier way may start from that complex.", "By the path's start, O138–H150 parted too. The equation doesn't show that, and the energies include it.", "In the surface after the step the gas's fragment has pulled O154 away from the atoms that held it. The equation doesn't show that, and the energies include it."]}, "run_times": ["search for the step's paths with the learned potential PET-MAD and D3(BJ) (188 atoms): 3,468 s on 16 vCPUs (Intel Xeon).", "first guesses at the step's saddles with the learned potential PET-MAD and D3(BJ) (188 atoms): 497 s on 16 vCPUs (Intel Xeon).", "searches for saddles and their ends with a learned potential, and not DFT, 3 runs (188 atoms): 58 to 467 s each on one shared H100.", "turning groups about their bonds, with no energies: 3 s on 4 vCPUs (AMD EPYC).", "relaxations with a learned potential, and not DFT, 2 runs (183 to 188 atoms): 69 to 80 s each on one shared H100.", "checks of the proposed structures with the learned potential PET-MAD and D3(BJ), 2 runs (188 atoms): 53 to 455 s each on 8 vCPUs (AMD EPYC).", "r²SCAN+rVV10 relaxation in our DFT code, with the learned potential PET-MAD choosing the steps, 11 runs (168 to 188 atoms): 39 to 430 s each on 16 vCPUs (AMD EPYC, Intel Xeon).", "r²SCAN+rVV10 single point in our DFT code, with a search for lower electronic states, 14 runs (168 to 188 atoms): 55 to 236 s each on 16 vCPUs (AMD EPYC, AMD EPYC 9755, Intel Xeon, Intel Xeon 6975P-C).", "r²SCAN+rVV10 relaxation of a molecule in our DFT code, with the learned potential PET-MAD choosing the steps, 3 runs (5 to 20 atoms): 16 to 45 s each on 8 vCPUs (AMD EPYC, Intel Xeon).", "r²SCAN+rVV10 single point of a molecule in our DFT code, with a search for lower electronic states, 3 runs (5 to 20 atoms): 24 to 78 s each on 8 vCPUs (AMD EPYC, AMD EPYC 9755).", "r²SCAN+rVV10 search for saddles and their ends in our DFT code, with the learned potential PET-MAD choosing the steps (188 atoms): 4,283 s on 16 vCPUs (Intel Xeon).", "search for the lowest product with the learned potential PET-MAD and D3(BJ) (188 atoms): 714 s on 16 vCPUs (AMD EPYC).", "rev-vdW-DF2 single point in our DFT code, with a search for lower electronic states, 2 runs (168 to 183 atoms): 60 to 97 s each on 16 vCPUs (AMD EPYC, AMD EPYC 9755).", "RPBE single point in our DFT code, with a search for lower electronic states, 2 runs (168 to 183 atoms): 49 to 68 s each on 16 vCPUs (AMD EPYC 9755, Intel Xeon).", "HSE06-D3(BJ) single point in our DFT code, with a search for lower electronic states (183 atoms): 17 s on one H100.", "ωB97M-V single point in our DFT code, with a search for lower electronic states (183 atoms): 36 s on one H100.", "rev-vdW-DF2 single point of a molecule in our DFT code, with a search for lower electronic states, 2 runs (5 to 20 atoms): 19 to 37 s each on 8 vCPUs (AMD EPYC, AMD EPYC 9755).", "RPBE single point of a molecule in our DFT code, with a search for lower electronic states, 2 runs (5 to 20 atoms): 10 to 17 s each on 8 vCPUs (AMD EPYC, AMD EPYC 9755).", "HSE06-D3(BJ) single point of a molecule in our DFT code, with a search for lower electronic states (20 atoms): 11 s on one H100.", "ωB97M-V single point of a molecule in our DFT code, with a search for lower electronic states (20 atoms): 14 s on one H100.", "HSE06-D3(BJ) single point of a molecule in our DFT code, with a search for lower electronic states (5 atoms): 17 s on 8 vCPUs (AMD EPYC).", "ωB97M-V single point of a molecule in our DFT code, with a search for lower electronic states (5 atoms): 50 s on 8 vCPUs (AMD EPYC).", "HSE06-D3(BJ) single point in our DFT code, with a search for lower electronic states (168 atoms): 18 s on one H200.", "ωB97M-V single point in our DFT code, with a search for lower electronic states (168 atoms): 33 s on one H200.", "rev-vdW-DF2 single points on 4 structures in our DFT code, with a search for lower electronic states (188 atoms): 405 s on 16 vCPUs (AMD EPYC 9755).", "RPBE single points on 4 structures in our DFT code, with a search for lower electronic states (188 atoms): 307 s on 16 vCPUs (AMD EPYC).", "HSE06-D3(BJ) single points on 4 structures in our DFT code, with a search for lower electronic states (188 atoms): 65 s on one H100.", "ωB97M-V single points on 4 structures in our DFT code, with a search for lower electronic states (188 atoms): 148 s on one H100.", "r²SCAN+rVV10 force constants by finite differences in our DFT code, 5 runs (168 to 188 atoms): 374 to 2,243 s each on 16 vCPUs (AMD EPYC, Intel Xeon).", "r²SCAN+rVV10 force constants by finite differences in our DFT code, 2 runs (5 to 20 atoms): 90 to 750 s each on 8 vCPUs (AMD EPYC, AMD EPYC 9755)."]}